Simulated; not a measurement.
{"material": "amorphous Ti₀.₆Zr₀.₄O₂ on InGaAs₂", "family": "amorphous insulators on silicon, germanium and other cubic channels", "design": {"channel": "InGaAs2", "host": "Ti", "guest": "Zr", "share": 0.4, "nitrogen": 0}, "what": "one cell of amorphous Ti₀.₆Zr₀.₄O₂", "formula": "Ti21Zr14O70", "method": "Quenched from the melt with the learned potential PET-MAD, which also gave the vibrations, and relaxed with its cell in r²SCAN (our DFT code). The gap with vibrations is from one snapshot, so its difference from the gap at rest is noisy. A gap is at Γ. It passes over one filled level for every 20 anions, and up to as many empty ones that are spread over fewer than ten atoms. The optical permittivity is from r²SCAN in VASP.", "check_against_measurements": {"summary": "This method failed its check, against internal photoemission from one group on 12 channels and photoemission from seven groups on silicon. Between channels, a change in the insulator's conduction edge over the channel's valence edge was 0.68 eV off (root mean square), where 0.5 was allowed and predicting no change gives 0.70. A change of insulator was 0.69 eV off for electrons, against 0.64, and 0.87 for holes, against 0.92. Without silica, both were about twice as far off as predicting no change. Against internal photoemission, the conduction edges of insulators other than silica lay 0.5 eV too low on silicon, on average, and 0.5 eV too high on germanium. Barriers for holes were 0.7 eV too high on average, and Al₂O₃'s and HfO₂'s on silicon 0.9 to 2.3 eV too high. Nine of the alloy channels weren't compared, SiGe among them. The channel's gap, which the barrier for electrons subtracts, is unchecked, as are the density, the permittivity and the bonds.", "properties": {}}, "caveats": ["By our own rule, a cell is partly crystallised if its cations' strongest Bragg peak is over half a perfect crystal's. Glassy ones have 0.15 to 0.4 of it, and some lie between.", "The hybrid's gaps of these glasses can miss those of real films by about 2 eV either way. Silica's is 9.9 eV against a measured 8.9 (Afanas'ev and Stesmans, 2000)."], "quench_ps": 14.7, "partly_crystallised": false, "density_g_cm3": 4.171, "optical_permittivity_zz": 4.78, "gap_ev": {"r2scan": 3.454, "hse06": 4.564, "dielectric_dependent_pbe0": 4.94, "dielectric_dependent_pbe0_with_vibrations": 4.866}, "cations": {"Ti": {"anions_around": 5.381, "median_bond_angstrom": 1.919}, "Zr": {"anions_around": 6.214, "median_bond_angstrom": 2.131}}, "largest_force_left_ev_angstrom": 0.031, "structure_from_learned_potential": {"lattice_angstrom": [[11.083, 0.0, 0.0], [0.0, 11.083, 0.0], [0.0, 0.0, 11.083]], "sites_fractional": [["O", 0.2992, 0.3557, 0.9242], ["Ti", 0.0102, 0.1544, 0.9646], ["Zr", 0.5316, 0.177, 0.1574], ["O", 0.1182, 0.7778, 0.0033], ["Ti", 0.1677, 0.5448, 0.56], ["Ti", 0.7066, 0.2526, 0.6547], ["O", 0.3314, 0.4328, 0.7274], ["O", 0.701, 0.9136, 0.9067], ["O", 0.6719, 0.2686, 0.2265], ["O", 0.4581, 0.5854, 0.269], ["O", 0.6475, 0.0727, 0.0592], ["O", 0.8629, 0.2606, 0.6334], ["O", 0.4927, 0.2712, 0.6383], ["Zr", 0.6816, 0.8886, 0.0946], ["O", 0.6727, 0.4149, 0.6596], ["Zr", 0.822, 0.7595, 0.3424], ["Ti", 0.0368, 0.2169, 0.2992], ["Zr", 0.5953, 0.7706, 0.8353], ["Ti", 0.0281, 0.876, 0.5965], ["Ti", 0.7075, 0.4446, 0.8652], ["O", 0.1298, 0.8219, 0.4751], ["O", 0.5001, 0.8513, 0.6963], ["O", 0.459, 0.0495, 0.5535], ["O", 0.0031, 0.8457, 0.2682], ["O", 0.1842, 0.5565, 0.9027], ["Ti", 0.4916, 0.1983, 0.4764], ["Zr", 0.8587, 0.6471, 0.7456], ["O", 0.5163, 0.1023, 0.3319], ["O", 0.7802, 0.4084, 0.4031], ["Zr", 0.4294, 0.7246, 0.1677], ["O", 0.3499, 0.0966, 0.1675], ["O", 0.9008, 0.6073, 0.2671], ["O", 0.9755, 0.3648, 0.2634], ["O", 0.8636, 0.4758, 0.826], ["O", 0.8864, 0.1371, 0.3261], ["Zr", 0.2679, 0.2403, 0.065], ["O", 0.9975, 0.7864, 0.7377], ["Ti", 0.933, 0.9858, 0.212], ["Zr", 0.6911, 0.5254, 0.5024], ["O", 0.0824, 0.4674, 0.6732], ["O", 0.2574, 0.7702, 0.2136], ["O", 0.5445, 0.7774, 0.0156], ["O", 0.7462, 0.7253, 0.1526], ["Zr", 0.3632, 0.4403, 0.3057], ["Ti", 0.7637, 0.2573, 0.3538], ["O", 0.5347, 0.8676, 0.2306], ["O", 0.0738, 0.3105, 0.9844], ["O", 0.8856, 0.7063, 0.9358], ["O", 0.2094, 0.5151, 0.2185], ["Ti", 0.3766, 0.5353, 0.8821], ["O", 0.2985, 0.9279, 0.7931], ["O", 0.3132, 0.9574, 0.3689], ["O", 0.2524, 0.6709, 0.6262], ["O", 0.3533, 0.6138, 0.0353], ["O", 0.9941, 0.1269, 0.1246], ["Ti", 0.7654, 0.9296, 0.6065], ["O", 0.3389, 0.2294, 0.4177], ["Ti", 0.4341, 0.4313, 0.588], ["Zr", 0.5041, 0.9235, 0.4052], ["O", 0.4451, 0.2017, 0.9957], ["O", 0.433, 0.6653, 0.8049], ["O", 0.9161, 0.0133, 0.5937], ["Ti", 0.4093, 0.7163, 0.6231], ["O", 0.4249, 0.7784, 0.476], ["O", 0.6676, 0.9242, 0.4816], ["O", 0.6587, 0.265, 0.8331], ["O", 0.7192, 0.0659, 0.7056], ["O", 0.0325, 0.9939, 0.8705], ["O", 0.1165, 0.0377, 0.301], ["O", 0.1286, 0.013, 0.6402], ["Ti", 0.28, 0.1115, 0.3125], ["Zr", 0.1405, 0.388, 0.8277], ["Ti", 0.4264, 0.0105, 0.7187], ["O", 0.7425, 0.7995, 0.7078], ["O", 0.5148, 0.4444, 0.8847], ["O", 0.6819, 0.6753, 0.4028], ["O", 0.3201, 0.1501, 0.7513], ["O", 0.0293, 0.5597, 0.0932], ["O", 0.6827, 0.6127, 0.8232], ["O", 0.8507, 0.1465, 0.9137], ["O", 0.8349, 0.5871, 0.5838], ["O", 0.7329, 0.467, 0.0258], ["O", 0.1907, 0.2507, 0.2337], ["Ti", 0.989, 0.8441, 0.9333], ["Ti", 0.1914, 0.0476, 0.8021], ["Ti", 0.177, 0.6286, 0.0529], ["Zr", 0.8453, 0.596, 0.0792], ["O", 0.296, 0.4616, 0.489], ["O", 0.0784, 0.2339, 0.457], ["O", 0.6708, 0.205, 0.4884], ["O", 0.4157, 0.3296, 0.1797], ["O", 0.8889, 0.8209, 0.5076], ["O", 0.7818, 0.9305, 0.2584], ["Ti", 0.7032, 0.0856, 0.8798], ["Ti", 0.043, 0.5133, 0.2709], ["O", 0.5079, 0.5797, 0.5904], ["O", 0.509, 0.3879, 0.4388], ["Ti", 0.1687, 0.8689, 0.3259], ["O", 0.1922, 0.11, 0.9649], ["Zr", 0.4527, 0.2683, 0.8304], ["Zr", 0.0151, 0.1666, 0.6091], ["O", 0.0782, 0.5619, 0.4258], ["O", 0.8957, 0.9178, 0.059], ["O", 0.5253, 0.0767, 0.8238], ["O", 0.0863, 0.2162, 0.7694]]}, "structure_after_r2scan": {"lattice_angstrom": [[11.014, -0.025, 0.042], [-0.025, 11.15, -0.058], [0.042, -0.058, 11.029]], "sites_fractional": [["O", 0.2906, 0.3503, 0.9035], ["Ti", 0.0035, 0.1491, 0.976], ["Zr", 0.5306, 0.1794, 0.1577], ["O", 0.1244, 0.7789, 0.9939], ["Ti", 0.1719, 0.5609, 0.5832], ["Ti", 0.7269, 0.2491, 0.6631], ["O", 0.2911, 0.4746, 0.7114], ["O", 0.7073, 0.9112, 0.9053], ["O", 0.6707, 0.2766, 0.2086], ["O", 0.4681, 0.5877, 0.2686], ["O", 0.6436, 0.0677, 0.0591], ["O", 0.8814, 0.2594, 0.6245], ["O", 0.4505, 0.2865, 0.64], ["Zr", 0.6901, 0.89, 0.0936], ["O", 0.6755, 0.4052, 0.6644], ["Zr", 0.8181, 0.754, 0.348], ["Ti", 0.0139, 0.2202, 0.2903], ["Zr", 0.608, 0.7612, 0.8317], ["Ti", 0.0343, 0.8724, 0.5942], ["Ti", 0.7082, 0.4418, 0.8637], ["O", 0.1343, 0.8335, 0.4681], ["O", 0.51, 0.851, 0.6989], ["O", 0.4511, 0.0529, 0.555], ["O", 0.0107, 0.8151, 0.2585], ["O", 0.1849, 0.5532, 0.9192], ["Ti", 0.4799, 0.2056, 0.4865], ["Zr", 0.8808, 0.6248, 0.7408], ["O", 0.548, 0.1187, 0.3394], ["O", 0.7605, 0.3965, 0.4015], ["Zr", 0.4444, 0.7222, 0.1624], ["O", 0.3484, 0.108, 0.1773], ["O", 0.8916, 0.5983, 0.2792], ["O", 0.9911, 0.378, 0.2912], ["O", 0.8706, 0.4557, 0.8293], ["O", 0.8677, 0.1644, 0.3528], ["Zr", 0.2693, 0.2477, 0.0612], ["O", 0.0064, 0.7819, 0.7387], ["Ti", 0.948, 0.9574, 0.1981], ["Zr", 0.6816, 0.5182, 0.5051], ["O", 0.0553, 0.5227, 0.6988], ["O", 0.2655, 0.7637, 0.1988], ["O", 0.5594, 0.7716, 0.014], ["O", 0.7489, 0.7258, 0.1584], ["Zr", 0.3688, 0.4462, 0.3056], ["Ti", 0.7259, 0.2472, 0.3582], ["O", 0.5407, 0.8728, 0.2291], ["O", 0.0569, 0.3079, 0.9803], ["O", 0.8915, 0.6952, 0.9341], ["O", 0.2138, 0.519, 0.2298], ["Ti", 0.3668, 0.5378, 0.8777], ["O", 0.3002, 0.9216, 0.8013], ["O", 0.3124, 0.9653, 0.3587], ["O", 0.2508, 0.6973, 0.6234], ["O", 0.362, 0.6115, 0.0345], ["O", 0.9683, 0.1264, 0.1364], ["Ti", 0.7713, 0.923, 0.6069], ["O", 0.3407, 0.231, 0.4014], ["Ti", 0.4134, 0.4414, 0.5896], ["Zr", 0.5069, 0.9357, 0.4021], ["O", 0.4416, 0.1975, 0.9952], ["O", 0.4364, 0.6663, 0.805], ["O", 0.9242, 0.0075, 0.5898], ["Ti", 0.415, 0.7241, 0.6221], ["O", 0.4313, 0.79, 0.4769], ["O", 0.6698, 0.92, 0.4809], ["O", 0.6606, 0.2615, 0.8371], ["O", 0.7319, 0.0617, 0.7081], ["O", 0.031, 0.9935, 0.8719], ["O", 0.1083, 0.0131, 0.2718], ["O", 0.134, 0.0087, 0.6471], ["Ti", 0.2542, 0.1164, 0.3115], ["Zr", 0.1155, 0.3968, 0.8292], ["Ti", 0.427, 0.0048, 0.7211], ["O", 0.7553, 0.7955, 0.7083], ["O", 0.5045, 0.441, 0.8652], ["O", 0.6787, 0.6696, 0.4091], ["O", 0.3238, 0.1386, 0.7585], ["O", 0.0348, 0.5746, 0.1105], ["O", 0.6933, 0.6032, 0.8127], ["O", 0.851, 0.1452, 0.9135], ["O", 0.8303, 0.5787, 0.582], ["O", 0.7279, 0.4766, 0.0243], ["O", 0.1702, 0.2412, 0.2154], ["Ti", 0.9959, 0.8325, 0.9158], ["Ti", 0.1934, 0.0413, 0.8086], ["Ti", 0.1837, 0.6378, 0.0651], ["Zr", 0.8473, 0.5955, 0.0872], ["O", 0.2856, 0.4675, 0.4842], ["O", 0.1016, 0.1876, 0.4325], ["O", 0.6546, 0.2075, 0.5171], ["O", 0.4096, 0.3363, 0.1723], ["O", 0.8935, 0.8142, 0.5093], ["O", 0.7976, 0.9303, 0.2604], ["Ti", 0.704, 0.0791, 0.88], ["Ti", 0.0482, 0.5284, 0.2905], ["O", 0.5044, 0.5827, 0.5904], ["O", 0.5046, 0.3919, 0.4438], ["Ti", 0.1738, 0.8631, 0.3137], ["O", 0.1847, 0.1127, 0.97], ["Zr", 0.4575, 0.2615, 0.8322], ["Zr", 0.0283, 0.1588, 0.5958], ["O", 0.0832, 0.5801, 0.4453], ["O", 0.8985, 0.9056, 0.0499], ["O", 0.5316, 0.0761, 0.819], ["O", 0.1029, 0.2362, 0.7436]]}, "run_times": ["r²SCAN and HSE06 on the channel's crystal in our DFT code (8 atoms): 279 s on 16 vCPUs (AMD EPYC).", "melt, quench and vibrations of the glass with PET-MAD, 6 runs (105 atoms): 2,243 to 2,755 s each on 4 vCPUs (AMD EPYC).", "r²SCAN relaxation of the glass in our DFT code, 6 runs (105 atoms): 144 to 437 s each on 16 vCPUs (AMD EPYC, Intel Xeon).", "levels of the glass in our DFT code, once with HSE06 and twice with dielectric-dependent PBE0, 6 runs (105 atoms): 324 to 544 s each on 16 vCPUs (AMD EPYC, Intel Xeon).", "melt and quench of the insulator on the channel with PET-MAD, 10 runs (241 atoms): 635 to 1,289 s each on 16 vCPUs (AMD EPYC, Intel Xeon).", "r²SCAN relaxation of the stack in our DFT code, 10 runs (241 atoms): 327 to 1,327 s each on 16 vCPUs (AMD EPYC, Intel Xeon)."]}